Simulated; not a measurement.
{"formula": "La2GaSn", "space_group": "P2_1/m", "property": "electric field gradients and quadrupole couplings", "method": {"name": "r²SCAN", "program": "dft", "known_error": "In our tests on 74 crystals, none a known magnet or with a U, 83 quadrupole couplings lay typically 10% from the measured ones, but small ones can be far off, and in four salts with nearly degenerate d orbitals Fe's Mössbauer splittings were mostly 1.6 to 3 times too large."}, "notes": ["The gradients are for atoms at rest. Vzz is the tensor's principal value of largest size. A coupling is the size of eQVzz/h, for the isotope's tabulated quadrupole moment Q (Stone, IAEA, INDC(NDS)-0833, 2021). A site's number counts its element's sites in the structure's order.", "Spin–orbit coupling is left out, which can move the gradients at and beside Sn. In our tests it moved some heavy elements' by next to nothing, and Bi's in Bi₂Se₃ by over half.", "The gradients are those of the magnetic state, whose order, uneven filling of the orbitals or slight distortion can give a site a gradient or an asymmetry that the structure's symmetry forbids. Where it makes a site's atoms differ, the largest is given. An NQR line leaves out the hyperfine field of that order, which would split it.", "The remaining notes are on the crystal's structure and ground state.", "r²SCAN can give a metal moments that are too large, or that the real one lacks, and can choose the wrong order."], "caution": "Some of these results are doubtful; see the notes after them.", "structure": {"cell": {"a": 6.367, "b": 4.354, "c": 9.201, "beta": 108.06}, "sites": [["La", "2e", 0.202, 0.25, 0.4245], ["La", "2e", 0.7212, 0.25, 0.9349], ["Ga", "2e", 0.1373, 0.25, 0.7872], ["Sn", "2e", 0.6373, 0.25, 0.2857]], "relaxed_in": "r²SCAN", "starting_structure": "a calculated one from the Alexandria database"}, "values": {"sites": {"La1": {"Vzz_1e21_V_per_m2": -3.51, "asymmetry": 0.28, "isotope": "139La", "quadrupole_coupling_size_MHz": 17.5, "highest_NQR_line_MHz": 3.72}, "La2": {"Vzz_1e21_V_per_m2": -3.49, "asymmetry": 0.39, "isotope": "139La", "quadrupole_coupling_size_MHz": 17.4, "highest_NQR_line_MHz": 3.67}, "Ga": {"Vzz_1e21_V_per_m2": -5.91, "asymmetry": 0.63, "Vzz_axis": "at 88° to its shortest bond (to Sn)", "isotope": "69Ga", "quadrupole_coupling_size_MHz": 24.4, "highest_NQR_line_MHz": 13.0}, "Sn": {"Vzz_1e21_V_per_m2": -9.97, "asymmetry": 0.89}}}, "ground_state": {"method": "r²SCAN", "program": "dft", "energy_above_hull_meV_per_atom": 24, "magnetic_order": "ferromagnetic", "kind_of_order_is_decided_in_this_method": false}, "notes_on_the_results": {"notes": ["By Löwdin's projections, Ga's p orbital along the axis of Vzz holds 0.92 electrons, and the two across it 0.74 each on average. These counts move charge from anions to cations, so they compare only between sites with like neighbours, and to about 0.03 electron. In our tests an imbalance of under 0.2 electron followed the gradient poorly.", "At La1, La2 and Sn, a coarser mesh of k-points may change the gradient by up to a quarter, or by 0.04 × 10²¹ V/m² where it is small.", "Where the asymmetry is near 1, Vzz's sign and axis say little.", "The remaining notes are on the crystal's structure and ground state.", "The magnetic order is undecided, since the lowest states are too close to rank with confidence."]}, "run_times": {"this_property": ["r²SCAN single point with electric field gradients, 2 runs (8 atoms, spin-polarised): 91 s (792 k-points) and 2.6 min (1,680 k-points) on 16 vCPUs (AMD EPYC).", "r²SCAN single point (8 atoms, 360 k-points, spin-polarised): 53 s on 16 vCPUs (AMD EPYC).", "Together these used 80 vCPU-minutes."]}}